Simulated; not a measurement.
{"formula": "Au2Se", "space_group": "P4/nmm", "property": "lattice thermal conductivity", "of": {"temperature_K": 600}, "method": {"name": "the phonons' Boltzmann equation with three-phonon, four-phonon and isotope scattering but none by electrons, and wave-like tunnelling between branches, on forces from r²SCAN+rVV10", "program": "The DFT code, phono3py 4.13 and FourPhonon 1.3, with our own scripts for the force constants", "known_error": "In our tests near 300 K, some in PBEsol, crystals that were too anharmonic for this method or had imaginary modes came out at 0.3 to 4 times the measured value."}, "notes": ["The supercells' electrons are smeared by 0.2 eV, which weakens any anomaly that comes from the Fermi surface.", "Wavevectors q are in the reciprocal axes of the conventional cell.", "The values leave out spin–orbit coupling."], "caution": "Some of these results are doubtful; see the notes after them.", "values": {"conductivity_W_per_m_K": null}, "structure": {"origin_choice": 2, "cell": {"a": 5.706, "c": 4.421}, "sites": [["Au", "4d", 0, 0, 0], ["Se", "2c", 0.25, 0.25, 0.343]], "relaxed_in": "r²SCAN+rVV10", "starting_structure": "a calculated one from the Open Quantum Materials Database"}, "ground_state": {"method": "r²SCAN+rVV10", "program": "dft", "energy_above_hull_meV_per_atom": 106, "magnetic_order": "none"}, "notes_on_the_results": {"notes": ["The conductivity isn't settled, since in displacements as large as thermal motion's at 600 K the cubic forces are 35.4% of the harmonic ones, and we trust force constants of the lattice at rest only up to 30%. The fitted force constants give no imaginary phonon.", "Its phonons' widths are on average 13.3% of their frequencies, where we trust this perturbation theory only up to 8%. The solution itself came to 0.67 W/(m K), as a mean over directions. That and the figures below may be far off, and count as no values. In our tests, crystals that were too anharmonic mostly came out at 0.4 to 0.9 times their measured conductivities, but CuI at 4 times. The force constants were fitted to the forces in 108 randomly displaced supercells, without the long-range forces of Born charges, which need a gap.", "By direction, the solution came to 0.86 W/(m K) in the plane of a and b, and 0.29 along c. Across weak bonds the value is the least sure: in three layered crystals, other random supercells moved it by 11 to 24%, and the ratio of the best direction to the worst by up to 37%.", "In r²SCAN+rVV10 the crystal has no gap, or one of under 0.1 eV. Heat that electrons carry, which is most of a good metal's, is left out, and so is their scattering of phonons. In our test, InAs, InSb and black phosphorus, whose calculated gaps are under 0.1 eV, came within 13% of their measured conductivities. Cu, TiC and θ-TaN came within 15% of the lattice's part in published calculations that have that scattering, but W was 4 times as high. Al was about 2 to 3.5 times as high as published even without it. TiN, HfN, TaC and NbC, which were checked for their high values, were 4 to 9 times as high as published lattice parts.", "The heat capacity is 1.71 MJ/(m³ K). In displacements as large as classical thermal motion's, the cubic forces are 35% of the harmonic ones. The strongest bonds set that figure, which says little of a loosely held atom. Over all the modes, most of which carry little heat, the phonons' widths are on average 13.3% of their frequencies. Four-phonon collisions make 32% of the scattering of those that carry the heat.", "Half of the heat is carried by phonons below 29 cm⁻¹, and nine tenths below 92, in a spectrum that reaches 233 and whose widest gap runs from 122 to 149. Half is carried by free paths of over 3.3 nm, in modes that hold 4.1% of the heat capacity. Half is carried by phonons that are faster than 1.2 km/s, and half by those that live longer than 2.9 ps. These medians follow whichever modes still carry the heat, so more scattering can raise them. Those figures are of the mean over directions. In the worst one, half of the heat is carried by modes that hold 0.20% of the heat capacity, and the carriers' velocities have a median component that way of 0.92 km/s, and their lifetimes a median of 12 ps. In the best, those are 2.8%, 1.0 km/s and 2.4 ps.", "By frequency, in steps of 20 cm⁻¹ from zero, the shares of the heat are 33, 32, 17, 5, 6, 1, 0, 1 and 3%, with 3% above 180. By branch, counted from the lowest at each wavevector, the first 6 carry 25, 21, 12, 8, 6 and 6%, and the other 12 together 22%.", "These are the 8 modes with the largest shares of the heat on this mesh of 1,815 wavevectors, each with its number of equivalent wavevectors, its frequency, speed and lifetime, and their joint share: branch 2 at q = (1/11, 0, 1/15), ×8, 9 cm⁻¹, 1.5 km/s, 43 ps, 3.6%; branch 2 at q = (1/11, 0, 0), ×4, 9 cm⁻¹, 1.6 km/s, 47 ps, 2.7%; branch 3 at q = (0, 0, 1/15), ×2, 9 cm⁻¹, 1.7 km/s, 75 ps, 2.2%; branch 1 at q = (1/11, 0, 2/15), ×8, 11 cm⁻¹, 1.3 km/s, 31 ps, 1.6%; branch 1 at q = (1/11, 0, 1/15), ×8, 8 cm⁻¹, 1.2 km/s, 22 ps, 1.2%; branch 1 at q = (1/11, 1/11, 1/15), ×8, 9 cm⁻¹, 1.2 km/s, 24 ps, 1.2%; branch 1 at q = (1/11, 0, 0), ×4, 4 cm⁻¹, 0.72 km/s, 100 ps, 1.2%; branch 2 at q = (2/11, 0, 1/15), ×8, 17 cm⁻¹, 1.4 km/s, 18 ps, 1.0%. The modes nearest Γ also stand for the longer waves that the mesh misses, so their shares, and those of the lowest frequencies, depend on the mesh. The four-phonon rates are sampled at random, so the lifetime and share of a mode that is scattered mostly that way can be far off.", "It would be 46% higher without four-phonon scattering, the same with one isotope of each element, and 2% lower by relaxation times, which treat every collision as resisting the flow. Tunnelling between modes gives 18% of it, or 0.12 W/(m K), which is left out of the shares of the heat above. Our own correction for the longest sound waves, which phono3py's mesh samples poorly, gives 5% of the conductivity. In grains of 100 nm, whose walls scatter every phonon, it is 0.61 W/(m K), or 91% as much. That includes 0.12 W/(m K) of tunnelling, which was calculated again with the walls' scattering added to the modes' widths. Of the heat in those grains, tunnelling aside, half is carried below 32 cm⁻¹ and nine tenths below 96, and the lowest three branches carry 54%. With tunnelling, the conductivity within such a grain is 0.80 W/(m K) along a, 0.80 along b and 0.24 along c. Tunnelling isn't calculated again for the mean values without four-phonon scattering and with one isotope of each element, but is held at 0.12 W/(m K).", "By the fitted force constants, the lowest optical mode at Γ is 21 cm⁻¹, moving the atoms mostly perpendicular to c, with 100% of its kinetic energy on Au; and the lowest mode of the waves that double the cell, at Z, is 13 cm⁻¹, moving the atoms mostly perpendicular to c, with 82% of its kinetic energy on Au and 18% on Se. Under 40 cm⁻¹ the fit can be off by tens of cm⁻¹, and can hide a weak instability. A mode can be low because its atoms are heavy, so these shares needn't show which atom is held most loosely.", "At 600 K its phonons are strongly damped. Heat then also shifts their frequencies, which is left out, and can change the value by a third or more.", "A separate calculation of its harmonic spectrum, by frozen waves, found no imaginary mode at its own wavevectors.", "The remaining notes are on the crystal's structure and ground state.", "The crystal's relaxation began in space group P2_1/m with 6 atoms in the primitive cell, and ended within 0.03 Å of the higher symmetry of space group P4/nmm.", "The ground state's bands, in r²SCAN+rVV10, touch or overlap only slightly, and that functional can close a real gap."]}, "run_times": {"this_property": ["Drawing of randomly displaced supercells: 1 s on 4 vCPUs (AMD EPYC).", "r²SCAN+rVV10 single point, 112 runs: from 9 s (24 atoms, 32 k-points) to 45 s (30 atoms, 30 k-points) on 16 vCPUs, summing to 40 min.", "phono3py and FourPhonon, phonon Boltzmann transport with three-phonon scattering and randomly sampled four-phonon processes, after a fit of force constants to given forces (6 atoms, 1,815 three-phonon q-points): 2.9 min on 16 vCPUs (AMD EPYC).", "Together these used 11 vCPU-hours."]}}